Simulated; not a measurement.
{"formula": "C16H12BF4FeNO2", "space_group": "P-1", "property": "Mössbauer parameters", "of": {"nucleus": "57Fe"}, "method": {"name": "r²SCAN+rVV10", "program": "dft", "known_error": "In our tests its isomer shifts missed 37 measured ones by 0.07 mm/s on average, and its splittings were typically a quarter off, but far more in FeSi, FeP and FeSe and where d orbitals are nearly degenerate."}, "notes": ["The parameters are for atoms at rest. Velocities are for the γ ray of 14.41 keV. The splitting has the sign of eQVzz, for the excited level's tabulated quadrupole moment Q of +160 mb (Stone, IAEA, INDC(NDS)-0833, 2021).", "The isomer shift is against α-iron, at room temperature, from the density at the nucleus by a straight line that is fitted to the measured shifts of 37 sites.", "The remaining notes are on the crystal's structure and ground state.", "In a crystal of molecules, the gap in r²SCAN+rVV10 was typically 35 to 45% narrower than by G₀W₀ in our tests."], "values": {"sites": {"Fe": {"isomer_shift_mm_per_s": -0.02, "quadrupole_splitting_mm_per_s": 1.41, "Vzz_1e21_V_per_m2": 8.0, "asymmetry": 0.61, "Vzz_axis": "at 43° to its shortest bond (to C)"}}}, "structure": {"cell": {"a": 7.7, "b": 9.153, "c": 10.698, "alpha": 89.27, "beta": 78.52, "gamma": 82.22}, "sites": [["N", "2i", 0.2109, 0.1505, 0.2897], ["H", "2i", 0.0457, 0.8422, 0.6018], ["H", "2i", 0.0734, 0.7557, 0.0706], ["H", "2i", 0.0453, 0.1655, 0.6043], ["H", "2i", 0.1497, 0.5092, 0.3217], ["H", "2i", 0.16, 0.4532, 0.554], ["H", "2i", 0.2836, 0.2496, 0.8815], ["H", "2i", 0.3689, 0.3797, 0.0782], ["H", "2i", 0.3595, 0.6356, 0.8564], ["H", "2i", 0.372, 0.1691, 0.6084], ["H", "2i", 0.4117, 0.5161, 0.6434], ["H", "2i", 0.4128, 0.8384, 0.5996], ["H", "2i", 0.4753, 0.1436, 0.1999], ["Fe", "2i", 0.1228, 0.1673, 0.1278], ["B", "2i", 0.3435, 0.7351, 0.2635], ["C", "2i", 0.0021, 0.2864, 0.9927], ["C", "2i", 0.0408, 0.4751, 0.2839], ["C", "2i", 0.049, 0.941, 0.8218], ["C", "2i", 0.074, 0.4067, 0.1622], ["C", "2i", 0.0719, 0.6385, 0.8868], ["C", "2i", 0.0943, 0.155, 0.4018], ["C", "2i", 0.1466, 0.1599, 0.5178], ["C", "2i", 0.132, 0.5029, 0.6484], ["C", "2i", 0.1893, 0.2932, 0.9657], ["C", "2i", 0.2364, 0.3591, 0.0715], ["C", "2i", 0.2492, 0.6089, 0.816], ["C", "2i", 0.2656, 0.0159, 0.053], ["C", "2i", 0.2769, 0.542, 0.6986], ["C", "2i", 0.326, 0.163, 0.5195], ["C", "2i", 0.3849, 0.1506, 0.2914], ["C", "2i", 0.4463, 0.1588, 0.4039], ["O", "2i", 0.1656, 0.0076, 0.7893], ["O", "2i", 0.3515, 0.915, 0.9998], ["F", "2i", 0.1779, 0.8096, 0.245], ["F", "2i", 0.3232, 0.6824, 0.3885], ["F", "2i", 0.3987, 0.618, 0.1755], ["F", "2i", 0.4706, 0.8339, 0.2444]], "relaxed_in": "r²SCAN+rVV10", "starting_structure": "a measured one from the Crystallography Open Database"}, "ground_state": {"method": "r²SCAN+rVV10", "program": "dft", "energy_above_hull_meV_per_atom": 219, "magnetic_order": "none"}, "notes_on_the_results": {"notes": ["By Löwdin's projections, Fe's d orbitals hold 6.79 electrons, and dxy + dx²−y² − (dxz + dyz)/2 − dz² is +0.27, with z along the axis of Vzz. These counts move charge from anions to cations, so they compare only between sites with like neighbours, and to about 0.03 electron. A positive imbalance makes Vzz more positive, but uneven p orbitals, which aren't counted, often outweigh it.", "The remaining notes are on the crystal's structure and ground state.", "Its volume ends 9% smaller than in the measured structure from which it began. The calculation leaves out thermal and zero-point expansion."]}, "run_times": {"this_property": ["r²SCAN+rVV10 single point with electric field gradients (74 atoms, 60 k-points): 22 s on 16 vCPUs (AMD EPYC).", "r²SCAN+rVV10 single point (74 atoms, 60 k-points): 75 s on 16 vCPUs (Intel Xeon).", "Together these used 26 vCPU-minutes."]}}